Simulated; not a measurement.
{"formula": "C20H20Br2CuN4O4", "space_group": "P-1", "property": "relaxed structure and formation energy", "method": {"name": "r²SCAN+rVV10", "program": "dft", "known_error": "On molecular and organic crystals with hydrogen in our tests, none with a Hubbard U, it put 14 formation energies 0.1 eV per atom below their measured enthalpies, and made volumes 5% too small, on average. Its competing phases and elements may have used any of our builds. Put on one zero, their energies agreed within 0.13 meV per atom in nine of ten, but about one magnetic run in fifty ended in another state."}, "notes": ["The hull is built from a list of measured and predicted phases of these elements, in the same method. Most of those were relaxed by a learned potential and then loosely by DFT, which in a few left the potential's cell as it was.", "In our tests the cohesive energies of 22 transition metals missed by 0.4 eV per atom on average, and a compound carries its elements' errors in proportion.", "The formation energy leaves out zero-point energy, which matters with so much hydrogen.", "The cohesive energy is relative to free atoms, and not to free molecules.", "An organic compound can lie far above the hull and still keep, since its bonds change only over high barriers.", "The groups are judged by their atoms' distances, and leave out bonds to metals.", "A label such as N1 counts that element's sites, in the structure's order.", "The formation energy is relative to N₂ molecules, H₂ molecules, fcc Cu, graphite, O₂ molecules and solid Br₂.", "Our list of phases has no other structure of this formula, so none was compared.", "r²SCAN binds monovalent Cu in oxides too weakly against divalent Cu and the metal, by about 0.1 eV for each Cu atom in our test against measurement. So it makes Cu₂O unstable against CuO and Cu, though the real one is stable. r²SCAN binds monovalent Cu in halides too weakly against divalent Cu and the metal, by 0.3 to 0.5 eV for each Cu atom in our tests against measurement. So it makes the real CuCl, CuBr and CuI unstable, and halides with less Cu too stable.", "Its gap is called direct or indirect in the zone of the magnetic cell, which is twice as large as the crystal's primitive cell and folds its bands.", "Without a U, the gap in r²SCAN+rVV10 of a compound with moments on an open d shell can be several times too narrow.", "r²SCAN+rVV10 can choose the wrong magnetic order, or give one to a crystal that really has none."], "values": {"formation_energy_eV_per_atom": -0.234, "energy_above_hull_meV_per_atom": 206, "cohesive_energy_eV_per_atom": 4.91, "band_gap_eV": 1.44, "gap_is_direct": false, "least_direct_gap_eV": 1.45, "density_g_per_cm3": 1.97, "volume_Å3_per_atom": 9.99, "magnetic_order": "antiferromagnetic", "kind_of_order_is_decided_in_this_method": true, "net_moment_μB_per_formula_unit": 0.0, "covalent_groups_of_non_metals_per_formula_unit": {"C10H10N2O2": 2}, "dimensions_of_bonding": 0, "is_polar": false, "nearest_neighbours_Å": {"H–C": 1.08, "C–O": 1.24, "N–C": 1.33, "Cu–O": 1.93, "Cu–Br": 2.41}, "neighbours": {"N1 and N2": "3 C at 1.33 to 1.45 Å", "H1, H2, H3, H4, H5, H6, H7, H8, H9 and H10": "1 C at 1.08 to 1.09 Å", "Cu": "2 O at 1.93 Å (180° apart) and 2 Br at 2.41 Å [CuO₂Br₂ square]", "C1": "3 H at 1.09 Å and 1 N at 1.45 Å", "C2": "1 H at 1.08 Å and 2 N at 1.33 Å (N–C–N 110°)", "C3": "2 O at 1.24 and 1.27 Å (127° apart) and 1 C at 1.53 Å", "C4 and C7": "1 N at 1.39 Å and 2 C at 1.39 to 1.40 Å", "C5": "2 H at 1.09 Å (107° apart), 1 N at 1.45 Å and 1 C at 1.53 Å (N–C–C 113°)", "C6, C8, C9 and C10": "1 H at 1.08 to 1.09 Å and 2 C at 1.39 to 1.41 Å (C–C–C 116 to 122°)", "O1": "1 C at 1.27 Å and 1 Cu at 1.93 Å (C–O–Cu 115°)", "O2": "1 C at 1.24 Å", "Br": "1 Cu at 2.41 Å"}, "lowest_mixture_of_other_formulas": [{"formula": "C", "share_of_atoms": 0.382}, {"formula": "NH4Br", "space_group": "P-43m", "share_of_atoms": 0.235, "formation_energy_eV_per_atom": -0.6, "structure_is_from": "the Materials Project"}, {"formula": "(NH4)2CO3·H2O", "space_group": "Pnma", "share_of_atoms": 0.167, "formation_energy_eV_per_atom": -0.855, "structure_is_from": "OQMD"}, {"formula": "NH3·H2O", "space_group": "Pbca", "share_of_atoms": 0.137, "formation_energy_eV_per_atom": -0.675}, {"formula": "H2O", "space_group": "R-3", "share_of_atoms": 0.059, "formation_energy_eV_per_atom": -1.067, "structure_is_from": "the Materials Project"}, {"formula": "Cu", "share_of_atoms": 0.02}], "energy_above_that_mixture_meV_per_atom": 206}, "structure": {"cell": {"a": 7.719, "b": 8.276, "c": 9.03, "alpha": 68.16, "beta": 85.8, "gamma": 72.21}, "sites": [["N", "2i", 0.1141, 0.6644, 0.5339], ["N", "2i", 0.2338, 0.4771, 0.7705], ["H", "2i", 0.025, 0.7291, 0.7409], ["H", "2i", 0.07, 0.2162, 0.6629], ["H", "2i", 0.0972, 0.0925, 0.5349], ["H", "2i", 0.087, 0.9043, 0.333], ["H", "2i", 0.1971, 0.4987, 0.9927], ["H", "2i", 0.2288, 0.5679, 0.2587], ["H", "2i", 0.4012, 0.338, 0.9774], ["H", "2i", 0.4019, 0.9411, 0.4354], ["H", "2i", 0.4602, 0.2668, 0.2975], ["H", "2i", 0.4904, 0.8645, 0.1965], ["Cu", "1a", 0, 0, 0], ["C", "2i", 0.0019, 0.8252, 0.4092], ["C", "2i", 0.1136, 0.6367, 0.6888], ["C", "2i", 0.1708, 0.2378, 0.0137], ["C", "2i", 0.2393, 0.5149, 0.5122], ["C", "2i", 0.256, 0.393, 0.9429], ["C", "2i", 0.288, 0.4739, 0.376], ["C", "2i", 0.3166, 0.3949, 0.664], ["C", "2i", 0.418, 0.307, 0.3992], ["C", "2i", 0.4482, 0.229, 0.687], ["C", "2i", 0.503, 0.8119, 0.4488], ["O", "2i", 0.077, 0.2166, 0.9156], ["O", "2i", 0.198, 0.147, 0.1584], ["Br", "2i", 0.2776, 0.833, 0.916]], "relaxed_in": "r²SCAN+rVV10", "before_relaxation": {"source": "a measured one from the Crystallography Open Database", "space_group": "P-1", "cell": {"a": 7.969, "b": 8.413, "c": 9.13, "alpha": 68.06, "beta": 85.4, "gamma": 71.26}, "sites": [["N", "2i", 0.1178, 0.6529, 0.5392], ["N", "2i", 0.2351, 0.4616, 0.771], ["H", "2i", 0.0439, 0.6976, 0.7389], ["H", "2i", 0.0664, 0.2178, 0.639], ["H", "2i", 0.0697, 0.1048, 0.5352], ["H", "2i", 0.0791, 0.8761, 0.3436], ["H", "2i", 0.2098, 0.4682, 0.9884], ["H", "2i", 0.2466, 0.5541, 0.2784], ["H", "2i", 0.3843, 0.3235, 0.9718], ["H", "2i", 0.4079, 0.916, 0.4468], ["H", "2i", 0.4641, 0.2812, 0.3091], ["H", "2i", 0.4997, 0.8585, 0.2194], ["Cu", "1a", 0, 0, 0], ["C", "2i", 0.0055, 0.8157, 0.4165], ["C", "2i", 0.117, 0.6203, 0.6924], ["C", "2i", 0.1694, 0.2299, 0.0134], ["C", "2i", 0.2434, 0.5077, 0.5142], ["C", "2i", 0.2585, 0.3763, 0.943], ["C", "2i", 0.2962, 0.4728, 0.3776], ["C", "2i", 0.3191, 0.3853, 0.6624], ["C", "2i", 0.4263, 0.3108, 0.3973], ["C", "2i", 0.4505, 0.2232, 0.6816], ["C", "2i", 0.4973, 0.8097, 0.4542], ["O", "2i", 0.0837, 0.2067, 0.9162], ["O", "2i", 0.1875, 0.1474, 0.1572], ["Br", "2i", 0.2693, 0.8207, 0.9244]]}}, "measured": ["Measured at an unlisted temperature: a = 7.969 Å, b = 8.413 Å, c = 9.130 Å, α = 68.06°, β = 85.40° and γ = 71.26° (New J. Chem., 2016; COD 7055863). The relaxed volume is 5.2% smaller. In the measured cell, the relaxed fractional coordinates put every atom but H within 0.14 Å of its measured place, and every H within 0.27 Å. A measured place of H is often rough, above all where it was found with X-rays, which hardly see H and put it too near the atom that it is bonded to."], "notes_on_the_results": {"notes": ["DFT reaches this structure both by itself and after a learned potential has taken the relaxation's first steps. No distortion of lower symmetry was looked for, except any that an order of spins or orbitals brings, so the crystal may be unstable against one.", "Its volume ends 5% smaller than in the measured structure from which it began. The calculation leaves out thermal and zero-point expansion.", "The strongest bonds, judged by their lengths, form separate CuC₂₀O₄N₄H₂₀Br₂ groups, and the shortest contact between those is H–O at 2.06 Å. Between atoms other than H it is C–O at 3.10 Å.", "The spins lie 7.7 Å or more apart and hardly couple, so they would be paramagnetic at all but the lowest temperatures."]}, "run_times": {"relaxation_and_ground_state": ["The learned potential PET-MAD, first guess at the structure, which DFT may not use (51 atoms): 26 s on 4 vCPUs (Intel Xeon).", "r²SCAN+rVV10 single point, 17 runs: from 7 s (51 atoms, 18 k-points, light settings) to 22 s (51 atoms, 18 k-points, spin-polarised, light settings) on 16 vCPUs (AMD EPYC), summing to 3.5 min.", "r²SCAN+rVV10 relaxation, 5 runs (spin-polarised): from 34 s (51 atoms, 12 k-points, 10 steps) to 57 s (51 atoms, 18 k-points, 16 steps) on 16 vCPUs (AMD EPYC), summing to 4.1 min.", "r²SCAN+rVV10 single point with band energies, 2 runs (102 atoms, 48 k-points, spin-polarised): 2.3 min (bands at 74 k-points) and 2.5 min (bands at 77 k-points) on 16 vCPUs (AMD EPYC).", "Together these used 3.3 vCPU-hours."]}}